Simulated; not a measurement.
{"formula": "La6Ni2Ga", "space_group": "Immm", "property": "Bader charges", "method": {"name": "r²SCAN, with Bader's analysis of the density", "program": "our DFT code", "known_error": "In our tests on over 100 crystals, our DFT code's and VASP's mean charges of an element differed by 0.01 e in the median, and by about 0.3 e at most, in perchlorates, where our DFT code's match a calculation with all the electrons."}, "notes": ["Sites are numbered by element in the order of the structure's list, and are given only where an element's atoms differ by 0.05 e or more.", "A Bader charge is not an oxidation state: in a salt it's usually smaller, and in an alloy it also counts how the atoms share the space.", "Our own script averages the atoms' charges, and gives any maximum of the density on a bond between two like atoms of a non-metal or metalloid to those atoms.", "Electrons between the atoms, as in an electride, count as an atom's unless the density has a maximum there."], "values": {"mean_charges_e": {"La": 0.78, "Ni": -1.5, "Ga": -1.66}, "charges_of_unlike_sites_e": {"La1": 0.58, "La2": 0.85, "La3": 0.9, "Ni1": -1.46, "Ni2": -1.53, "Ga1": -1.85, "Ga2": -1.48}, "mean_basin_volumes_Å3": {"La": 29.3, "Ni": 23.7, "Ga": 35.3}}, "structure": {"cell": {"a": 9.412, "b": 10.406, "c": 10.544}, "sites": [["La", "8l", 0, 0.3073, 0.2284], ["La", "8m", 0.1867, 0, 0.1608], ["La", "8n", 0.2961, 0.3326, 0], ["Ni", "4g", 0, 0.213, 0], ["Ni", "4i", 0, 0, 0.3621], ["Ga", "2b", 0, 0.5, 0.5], ["Ga", "2d", 0.5, 0, 0.5]], "relaxed_in": "r²SCAN", "starting_structure": "a calculated one from the Alexandria database"}, "ground_state": {"method": "r²SCAN", "program": "our DFT code", "energy_above_hull_meV_per_atom": 15, "magnetic_order": "none"}, "run_times": {"this_property": ["Our DFT code, r²SCAN single point with Bader charges (18 atoms, 192 k-points): 32 s on 16 vCPUs (AMD EPYC)."]}}